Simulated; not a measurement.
{"formula": "YZnAsO", "space_group": "P4/nmm", "property": "point defect", "of": {"defect": "C on As's site"}, "method": {"name": "HSE06 supercell at one k-point, with the atoms held where r²SCAN left them after a search in PBEsol, and corrected for its size", "program": "VASP 6.6.1, with our DFT code for the band gap and the permittivities, and pydefect 0.10.1 for the correction", "known_error": "Only two deep acceptors' levels were checked, which were 0.06 and 0.13 eV deeper than measured."}, "notes": ["Charges from +1 to −1 were calculated, in a supercell of 64 atoms whose images lie 11.1 Å apart. There, at one mean-value k-point, away from Γ, VASP relaxed eight defect structures with PBEsol, and then, with r²SCAN, the best at each charge that the defect held. A relaxation stops, often at its first step in the second functional, once it is predicted to gain under 4 meV more in the first or 8 meV in the second, and that gain is counted. One that runs out of steps may have up to 50 meV left. The size correction (after Kumagai and Oba) uses a static permittivity of 18 to 29 by axis.", "Only the nearest neighbours are listed, so longer bonds may be left out.", "A shallow level's depth isn't the hybrid's own, since the model takes its mass and permittivity from the study in r²SCAN.", "The remaining notes are on the crystal's structure and ground state.", "The gap in r²SCAN is typically 20 to 30% too narrow, by our tests."], "caution": "Some of these results are doubtful; see the notes after them.", "values": {"host_band_gap_eV": 1.79, "stable_charges": [0, -1], "transition_levels": [{"charges": "0/-1", "above_valence_band_eV": 0.0, "below_conduction_band_eV": 1.79, "kind": "shallow acceptor"}]}, "structure": {"origin_choice": 2, "cell": {"a": 3.938, "c": 8.88}, "sites": [["Y", "2c", 0.25, 0.25, 0.3783], ["Zn", "2a", 0.75, 0.25, 0], ["As", "2c", 0.25, 0.25, 0.8197], ["O", "2b", 0.75, 0.25, 0.5]], "relaxed_in": "r²SCAN", "starting_structure": "a calculated one from the Materials Project"}, "ground_state": {"method": "r²SCAN", "program": "our DFT code", "energy_above_hull_meV_per_atom": 0, "magnetic_order": "none"}, "notes_on_the_results": {"notes": ["VASP then ran HSE06 on two of the defect's structures and on the perfect cell, with the atoms held. Those are the states that were stable in r²SCAN or might become so, and the hybrid hasn't tested any other charge. The valence-band top is the perfect cell's highest level, moved by r²SCAN's step from its k-point to the true top, and the gap of 1.8 eV is HSE06's by our DFT code.", "As the Fermi level rises through the gap, the defect's charge goes from 0 to −1. (0/−1) is shallow: no deeper state of its hole was found, and a hydrogen-like model with a calculated band mass of 0.39 free-electron masses binds it by under 0.01 eV. No positive state was found to be stable in the gap.", "Counting from the valence-band top, the study from r²SCAN's energies, in the same gap, has (0/−1) shallow, under 0.01 eV from the valence-band top by a hydrogen-like model.", "At a charge of −1, it has 4 Zn at 2.13 Å and 4 Y at 3.34 to 3.37 Å, where As had 4 Zn at 2.54 Å and 4 Y at 3.29 Å.", "In HSE06 some of the charge is in a band at a charge of 0, so that state is left out.", "These further numbers aren't settled. A state at a charge of 0 isn't counted, since some of the charge is in a band. If it is counted, then by HSE06's own states, at 0 and −1, (0/−1) lies 0.27 eV above the valence-band top. The energy of so spread a hole depends on the cell. At its one k-point, the perfect crystal's highest filled level lies 0.08 eV below the valence-band top, and the hole gains up to 0.12 eV by exchange with itself."]}, "run_times": {"this_property": ["Our DFT code, r²SCAN single point (8 atoms, 64 k-points): 6 s on 4 vCPUs (AMD EPYC).", "Our DFT code, HSE06 single point with band energies (8 atoms, 64 k-points, bands at 1 k-point): 26 s on 16 vCPUs (AMD EPYC).", "Our DFT code, r²SCAN single point with band energies (8 atoms, 128 k-points, bands at 4 k-points): 5 s on 4 vCPUs (AMD EPYC).", "Our DFT code, r²SCAN DFPT Γ-point phonons, permittivity and Born charges with their ground state (8 atoms, 100 k-points, 500-point k-mesh for the density and further k-points of its own for the field's response): 59 s on 16 vCPUs (AMD EPYC).", "pydefect, finite-size charge corrections, 8 runs: 2 to 3 s each on 4 vCPUs, summing to 19 s.", "Its runs, timed or not, include those on the perfect crystal, and the semilocal search for the defect's structures."]}}